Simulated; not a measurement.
{"formula": "K2TcN3", "space_group": "Cmcm", "property": "effective masses", "method": {"name": "r²SCAN without spin–orbit coupling or phonons, as the bare bands' conductivity masses, averaged over each edge's carriers at 300 K", "program": "The DFT code and BoltzTraP2 26.3.1"}, "notes": ["A carrier's mass is the harmonic mean over directions.", "The distance to the next band is the least at one k-point, among the states within 0.1 eV of the edge.", "Values are capped at 50 mₑ. A heavier mass is only rough, and the interpolation's noise can make it far too light.", "Coordinates of k are in the reciprocal axes of the conventional cell."], "caution": "Some of these results are doubtful; see the notes after them.", "structure": {"cell": {"a": 11.836, "b": 6.79, "c": 5.977}, "sites": [["K", "8g", 0.1516, 0.2879, 0.25], ["Tc", "4c", 0, 0.8345, 0.25], ["N", "4a", 0, 0, 0], ["N", "8g", 0.1201, 0.6886, 0.25]], "relaxed_in": "r²SCAN", "starting_structure": "a calculated one from the Alexandria database"}, "values": {"electron_mass_mₑ": 0.5, "electron_masses_by_direction_mₑ": {"along c": 0.19, "along b": 1.4, "along a": 24}, "electron_density_of_states_mass_mₑ": 1.5, "effective_density_of_conduction_states_at_300_K_per_cm3": 4.5e+19, "conduction_bottom_at": "zone-boundary point k = (1, 0, 0)", "distance_to_the_next_conduction_band_eV": 1.8, "hole_mass_mₑ": 8.9, "hole_masses_by_direction_mₑ": {"along b": 5.9, "along c": 6.1, "along a": "over 50"}, "hole_density_of_states_mass_mₑ": 13, "effective_density_of_valence_states_at_300_K_per_cm3": 1.1e+21, "valence_top_at": "near k = (0, 0.52, 0)", "distance_to_the_next_valence_band_eV": 0.0}, "ground_state": {"method": "r²SCAN", "program": "dft", "energy_above_hull_meV_per_atom": 12, "magnetic_order": "none"}, "notes_on_the_results": {"notes": ["Holes, whose edge lies at a point near k = (0, 0.52, 0): 5.92 mₑ along b, 6.08 along c and 200 along a, with a harmonic mean of 8.87. Their density-of-states mass, with all bands and valleys, is 12.7 mₑ. At the edge's own wavevector, the next band lies 0.21 eV lower. Among the states within 0.1 eV of the edge, that vertical distance falls to zero.", "The gap of these bands, 0.62 eV, is well under HSE06's with spin–orbit coupling, 1.21, so a light band's mass is probably too light.", "The remaining notes are on the crystal's structure and ground state.", "The crystal's relaxation began in space group Cmc2_1 with 12 atoms in the primitive cell, and ended within 0.03 Å of the higher symmetry of space group Cmcm.", "At its size, the gap in r²SCAN is typically 20 to 40% too narrow, by our tests, and can be under half the real one."], "on_the_method": {"known_error": "We have no test on bands as narrow as its holes', whose masses depend strongly on the functional, and whose real carriers often hop as small polarons."}}, "run_times": {"this_property": ["r²SCAN single point with band energies (12 atoms, 96 k-points, bands at 47 k-points): 35 s on 4 vCPUs (Intel Xeon).", "r²SCAN single point with band energies, 5 runs (12 atoms, 96 k-points): from 18 s (bands at 251 k-points) to 33 s (bands at 320 k-points) on 16 vCPUs (Intel Xeon), summing to 1.9 min.", "BoltzTraP2, band interpolation and Boltzmann transport (12 atoms, 5 bands, 774 irreducible k-points): 34 s on 4 vCPUs (AMD EPYC).", "Together these used 34 vCPU-minutes."]}}